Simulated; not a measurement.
{"material": "TaSn₂ on Ge(001)", "family": "metallic compounds on silicon and germanium", "design": {"semiconductor": "Ge", "face": "(001)", "contact": "TaSn2"}, "name": "TaSn₂ on Ge(001)", "semiconductor": "Ge", "semiconductor_face": "(001)", "contact": "TaSn2", "contact_structure": "relaxed from COD 1527604", "contact_space_group": "Fddd", "spin": "none, so any magnetic order is left out", "terminating_element": null, "segregated_element": null, "method": "Periodic cells of alternating semiconductor and contact, each with two interfaces and its own orientation of the contact, which takes the strain. The learned potential PET-MAD chose each cell's endings and arrangement. Our DFT code then relaxed all but the semiconductor's middle in r²SCAN (PAW, 480 eV). A barrier joins r²SCAN's Fermi level to the bulk's HSE06 band edges through the electrostatic potential in that middle, with spin–orbit coupling in the valence edge. It and the interface energy are means of the cell's two interfaces. The interface energy is against the bulk semiconductor and the strained contact, whose strain energy is the learned potential's, at the chemical potentials given, which are in the middle of any range that is left free, and against the pure element for any added atoms. That with no reservoir has each cell at the potentials that favour it least, of those that the two crystals allow. A relaxation has settled once its forces are under 0.12 eV/Å and the next step promises under 0.03 eV, or once they are under 0.35 eV/Å and two steps have gained under 0.03 eV.", "check_against_measurements": {"summary": "This method failed its comparison with measurements on such contacts. Against published barriers of 12 compound contacts on Si and Ge, half of them sputtered nitrides and most with one reading, it was 0.30 eV off (root mean square). The difference between two contacts was 0.36 eV off, which is worse than the 0.26 eV of predicting none, and had the right sign in only 7 of 18 pairs that differ by 0.2 eV or more. Three of the nitrides, including the worst miss, had an amorphous layer at the interface, which the calculation lacks, but it fails without them too. SiGe and interface energies are unchecked. So these values are this method's, and aren't known to be a real contact's.", "properties": {}}, "known_limit": "In the comparison with measurements, six of the seven contacts on Ge whose electron barriers were calculated under 0.35 eV measure 0.49 to 0.60 eV. So a low calculated electron barrier on Ge, or a high one for holes, is probably not a real contact's.", "notes": ["every interface is clean and at 0 K; the search lets the outer 3 to 4 Å of each crystal mix, which for a reactive metal can take up most or all of the contact, as that may be only 11 Å thick", "the search is short and can miss the lowest arrangement, and the barriers have no image lowering or band bending", "the k-mesh is shifted to leave out the zone's centre, so states at a band's very edge aren't sampled; a negative barrier means that the Fermi level lies in the band, and its size is rough", "VASP supplied the band edges' small steps from the k-mesh to the true extrema, and the spin–orbit shift"], "caution": "Some of these results are doubtful; see the notes after them.", "electron_barrier_eV": 0.7, "hole_barrier_eV": -0.05, "hse06_band_gap_eV": 0.65, "interface_energy_J_per_m2": 0.8, "interface_energy_with_no_reservoir_J_per_m2": 0.84, "values_are": "means over the cells", "cells_without_a_result": 0, "barrier_standard_error_eV": 0.08, "barrier_standard_error_is": "from the 0.14 eV by which such a contact's cells usually scatter", "chemical_potentials_against_the_elements_eV": {"Ge": 0.0, "Ta": -0.11, "Sn": -0.06}, "cells": [{"contact_face": "(001)", "contact_strains_percent": [0.1, -3.7], "area_angstrom2": 80.5, "formula": "Ge83Sn32Ta12", "electron_barrier_eV": 0.7, "hole_barrier_eV": -0.04, "interface_energy_J_per_m2": 0.74, "k_mesh": [6, 2, 1], "largest_force_eV_per_angstrom": 0.117, "relaxation_settled": true, "thickest_mixed_layer_angstrom": 0.0, "contact_atoms": 44, "contact_atoms_over_3.6_angstrom_from_the_semiconductors": 32, "structure_from_the_learned_potential": {"lattice_angstrom": [[4.013, 4.013, 0.0], [-12.04, 8.027, 0.0], [7.102, -1.594, 37.186]], "species": ["Sn", "Sn", "Sn", "Sn", "Sn", "Sn", "Sn", "Sn", "Sn", "Sn", "Sn", "Ge", "Ge", "Ge", "Ge", "Ge", "Ge", "Ge", "Ge", "Ge", "Ge", "Ge", "Ge", "Ge", "Ge", "Ge", "Ge", "Ge", "Ge", "Ge", "Ge", "Ge", "Ge", "Ge", "Ge", "Ge", "Ge", "Ge", "Ge", "Ge", "Ge", "Ge", "Ge", "Ge", "Ge", "Ge", "Ge", "Ge", "Ge", "Ge", "Ge", "Ge", "Ge", "Ge", "Ge", "Ge", "Ge", "Ge", "Ge", "Ge", "Ge", "Ge", "Ge", "Ge", "Ge", "Ge", "Ge", "Ge", "Ge", "Ge", "Ge", "Ge", "Ge", "Ge", "Ge", "Ge", "Ge", "Ge", "Ge", "Ge", "Ge", "Ge", "Ge", "Ge", "Ge", "Ge", "Ge", "Ge", "Ge", "Ge", "Ge", "Ge", "Ge", "Ge", "Sn", "Sn", "Sn", "Sn", "Sn", "Sn", "Sn", "Sn", "Sn", "Ta", "Ta", "Ta", "Ta", "Ta", "Ta", "Sn", "Sn", "Sn", "Sn", "Sn", "Sn", "Sn", "Sn", "Sn", "Sn", "Sn", "Sn", "Ta", "Ta", "Ta", "Ta", "Ta", "Ta"], "cartesian_positions_angstrom": [[-6.892, 8.399, -15.635], [-1.538, 6.977, -15.519], [-0.252, 1.585, -15.521], [-9.956, 7.488, -13.92], [-7.839, 5.506, -13.802], [0.688, 4.341, -13.794], [-2.709, 3.858, -13.81], [-4.48, 6.116, -13.756], [-9.041, 10.476, -13.841], [0.103, 1.485, -11.721], [0.163, 6.157, -11.669], [-8.021, 10.774, -11.359], [-4.136, 6.728, -11.194], [-3.974, 9.228, -11.193], [-2.013, 6.091, -10.079], [-6.035, 10.011, -10.06], [2.067, 2.041, -9.995], [-1.88, 1.965, -9.963], [-6.063, 6.004, -9.858], [-1.97, 4.035, -8.624], [-9.952, 8.029, -8.59], [-6.144, 8.064, -8.507], [1.964, 4.006, -8.515], [-1.929, 7.991, -8.487], [-8.003, 12.037, -7.169], [-4.033, 8.026, -7.15], [-3.939, 4.013, -7.101], [-0.024, 4.032, -7.103], [-8.069, 8.03, -7.031], [-0.001, 1.997, -5.704], [-8.028, 5.995, -5.674], [-8.027, 10.069, -5.676], [0.008, 6.024, -5.672], [-4.011, 6.031, -5.691], [-6.02, 10.033, -4.257], [-2.007, 6.02, -4.257], [-6.02, 6.02, -4.257], [2.007, 2.007, -4.257], [-2.007, 2.007, -4.257], [-10.033, 8.027, -2.838], [-2.007, 8.027, -2.838], [-6.02, 8.027, -2.838], [2.007, 4.013, -2.838], [-2.007, 4.013, -2.838], [-4.013, 8.027, -1.419], [0.0, 4.013, -1.419], [-4.013, 4.013, -1.419], [-8.027, 8.027, -1.419], [4.013, 4.013, -1.419], [-8.027, 6.02, 0.0], [0.0, 6.02, 0.0], [-4.013, 6.02, 0.0], [-8.027, 10.033, 0.0], [0.0, 2.007, 0.0], [-2.007, 6.02, 1.419], [2.007, 2.007, 1.419], [-2.007, 2.007, 1.419], [-6.02, 6.02, 1.419], [-6.02, 10.033, 1.419], [-2.007, 8.027, 2.838], [2.007, 4.013, 2.838], [-2.007, 4.013, 2.838], [-6.02, 8.027, 2.838], [-10.033, 8.027, 2.838], [0.0, 4.013, 4.257], [-8.027, 8.027, 4.257], [4.013, 4.013, 4.257], [-4.013, 4.013, 4.257], [-4.013, 8.027, 4.257], [0.011, 6.028, 5.686], [-8.084, 10.031, 5.662], [-0.003, 2.01, 5.695], [-4.012, 6.016, 5.703], [-7.997, 6.014, 5.669], [-6.045, 9.995, 6.983], [-2.005, 2.084, 7.135], [-1.985, 5.994, 7.126], [-10.056, 9.998, 7.154], [-6.017, 6.025, 7.153], [1.972, 4.07, 8.493], [-10.042, 7.869, 8.488], [-6.056, 8.107, 8.51], [-1.989, 7.986, 8.543], [-1.973, 4.061, 8.676], [-8.062, 11.945, 9.88], [-4.039, 8.065, 9.917], [-8.059, 7.897, 9.98], [-4.04, 4.106, 10.064], [0.103, 4.069, 10.113], [-8.827, 9.928, 11.16], [0.683, 1.876, 11.195], [-4.617, 6.14, 11.413], [-7.185, 6.0, 11.452], [0.22, 6.164, 11.535], [-3.795, 8.026, 13.392], [-2.255, 3.091, 13.601], [-6.837, 7.838, 13.602], [-1.41, 5.9, 13.618], [0.075, 1.073, 13.674], [-8.761, 10.331, 13.79], [-4.516, 5.359, 15.354], [-9.818, 6.785, 15.494], [0.867, 4.092, 15.516], [-2.491, 7.363, 15.903], [-7.816, 8.783, 16.055], [-1.132, 2.078, 16.101], [-10.471, 9.479, 16.125], [-3.816, 2.712, 16.072], [-5.17, 8.06, 16.03], [-7.156, 6.039, 16.904], [-1.827, 4.741, 17.018], [-8.466, 11.468, 17.112], [-4.029, 6.967, 18.434], [1.343, 5.64, 18.571], [-9.388, 8.293, 18.554], [-4.947, 3.852, 18.448], [0.434, 2.543, 18.596], [-6.277, 9.161, 18.536], [-7.188, 6.057, 19.937], [-1.774, 4.768, 19.996], [-8.494, 11.43, 20.066], [-4.477, 5.432, 20.855], [0.91, 4.116, 21.038], [-9.866, 6.668, 20.985], [-2.482, 7.442, 20.879], [-1.099, 2.123, 21.088], [-7.858, 8.672, 20.996]]}, "structure_relaxed_in_r2scan": {"lattice_angstrom": [[4.013, 4.013, 0.0], [-12.04, 8.027, 0.0], [7.156, -1.616, 37.027]], "species": ["Sn", "Sn", "Sn", "Sn", "Sn", "Sn", "Sn", "Sn", "Sn", "Sn", "Sn", "Ge", "Ge", "Ge", "Ge", "Ge", "Ge", "Ge", "Ge", "Ge", "Ge", "Ge", "Ge", "Ge", "Ge", "Ge", "Ge", "Ge", "Ge", "Ge", "Ge", "Ge", "Ge", "Ge", "Ge", "Ge", "Ge", "Ge", "Ge", "Ge", "Ge", "Ge", "Ge", "Ge", "Ge", "Ge", "Ge", "Ge", "Ge", "Ge", "Ge", "Ge", "Ge", "Ge", "Ge", "Ge", "Ge", "Ge", "Ge", "Ge", "Ge", "Ge", "Ge", "Ge", "Ge", "Ge", "Ge", "Ge", "Ge", "Ge", "Ge", "Ge", "Ge", "Ge", "Ge", "Ge", "Ge", "Ge", "Ge", "Ge", "Ge", "Ge", "Ge", "Ge", "Ge", "Ge", "Ge", "Ge", "Ge", "Ge", "Ge", "Ge", "Ge", "Ge", "Sn", "Sn", "Sn", "Sn", "Sn", "Sn", "Sn", "Sn", "Sn", "Ta", "Ta", "Ta", "Ta", "Ta", "Ta", "Sn", "Sn", "Sn", "Sn", "Sn", "Sn", "Sn", "Sn", "Sn", "Sn", "Sn", "Sn", "Ta", "Ta", "Ta", "Ta", "Ta", "Ta"], "cartesian_positions_angstrom": [[-6.938, 8.424, -15.505], [-1.598, 6.985, -15.389], [-0.344, 1.581, -15.219], [-10.003, 7.462, -13.828], [-7.858, 5.496, -13.69], [0.673, 4.394, -13.746], [-2.811, 3.885, -13.74], [-4.572, 6.15, -13.662], [-9.132, 10.489, -13.746], [0.096, 1.412, -11.725], [0.149, 6.14, -11.57], [-8.029, 10.751, -11.307], [-4.16, 6.73, -11.112], [-3.974, 9.219, -11.096], [-2.046, 6.076, -10.021], [-6.034, 10.012, -10.007], [2.033, 2.027, -9.981], [-1.852, 1.962, -9.928], [-6.07, 5.999, -9.791], [-1.954, 4.022, -8.59], [-9.96, 8.029, -8.563], [-6.151, 8.062, -8.47], [1.975, 3.992, -8.504], [-1.938, 7.986, -8.45], [-8.006, 12.029, -7.156], [-4.038, 8.021, -7.132], [-3.938, 4.0, -7.085], [-0.006, 4.035, -7.082], [-8.075, 8.034, -7.007], [-0.002, 1.993, -5.701], [-8.029, 5.994, -5.668], [-8.03, 10.066, -5.664], [0.012, 6.022, -5.661], [-4.013, 6.024, -5.688], [-6.02, 10.033, -4.257], [-2.007, 6.02, -4.257], [-6.02, 6.02, -4.257], [2.007, 2.007, -4.257], [-2.007, 2.007, -4.257], [-10.033, 8.027, -2.838], [-2.007, 8.027, -2.838], [-6.02, 8.027, -2.838], [2.007, 4.013, -2.838], [-2.007, 4.013, -2.838], [-4.013, 8.027, -1.419], [0.0, 4.013, -1.419], [-4.013, 4.013, -1.419], [-8.027, 8.027, -1.419], [4.013, 4.013, -1.419], [-8.027, 6.02, 0.0], [0.0, 6.02, 0.0], [-4.013, 6.02, 0.0], [-8.027, 10.033, 0.0], [0.0, 2.007, 0.0], [-2.007, 6.02, 1.419], [2.007, 2.007, 1.419], [-2.007, 2.007, 1.419], [-6.02, 6.02, 1.419], [-6.02, 10.033, 1.419], [-2.007, 8.027, 2.838], [2.007, 4.013, 2.838], [-2.007, 4.013, 2.838], [-6.02, 8.027, 2.838], [-10.033, 8.027, 2.838], [0.0, 4.013, 4.257], [-8.027, 8.027, 4.257], [4.013, 4.013, 4.257], [-4.013, 4.013, 4.257], [-4.013, 8.027, 4.257], [0.023, 6.03, 5.675], [-8.086, 10.029, 5.659], [-0.002, 2.009, 5.694], [-4.005, 6.019, 5.696], [-7.991, 6.014, 5.667], [-6.044, 10.0, 6.968], [-2.002, 2.081, 7.128], [-1.968, 6.001, 7.095], [-10.057, 10.009, 7.151], [-6.004, 6.032, 7.146], [1.981, 4.071, 8.488], [-10.046, 7.875, 8.462], [-6.041, 8.116, 8.502], [-1.969, 7.99, 8.51], [-1.966, 4.076, 8.642], [-8.055, 11.957, 9.863], [-4.003, 8.04, 9.882], [-8.066, 7.921, 9.936], [-4.021, 4.141, 10.018], [0.096, 4.082, 10.084], [-8.83, 9.942, 11.112], [0.681, 1.893, 11.156], [-4.587, 6.162, 11.407], [-7.153, 6.007, 11.348], [0.177, 6.201, 11.496], [-3.805, 8.205, 13.367], [-2.221, 3.112, 13.513], [-6.79, 7.873, 13.526], [-1.488, 5.901, 13.534], [0.042, 1.018, 13.614], [-8.774, 10.302, 13.722], [-4.538, 5.376, 15.198], [-9.813, 6.777, 15.322], [0.825, 4.097, 15.349], [-2.499, 7.368, 15.812], [-7.811, 8.784, 15.99], [-1.151, 2.076, 16.01], [-10.479, 9.498, 16.039], [-3.835, 2.715, 16.004], [-5.171, 8.064, 16.014], [-7.168, 6.047, 16.903], [-1.837, 4.732, 16.964], [-8.459, 11.478, 17.029], [-4.021, 6.966, 18.377], [1.389, 5.58, 18.479], [-9.412, 8.285, 18.482], [-4.96, 3.884, 18.376], [0.407, 2.528, 18.51], [-6.284, 9.168, 18.478], [-7.197, 6.046, 19.901], [-1.752, 4.77, 19.9], [-8.496, 11.427, 19.993], [-4.464, 5.434, 20.8], [0.917, 4.126, 21.001], [-9.881, 6.646, 20.924], [-2.478, 7.432, 20.811], [-1.094, 2.13, 21.016], [-7.878, 8.66, 20.919]]}}, {"contact_face": "(001)", "contact_strains_percent": [0.0, -3.6], "area_angstrom2": 80.5, "formula": "Ge85Sn42Ta18", "electron_barrier_eV": 0.71, "hole_barrier_eV": -0.06, "interface_energy_J_per_m2": 0.85, "k_mesh": [6, 2, 1], "largest_force_eV_per_angstrom": 0.112, "relaxation_settled": true, "thickest_mixed_layer_angstrom": 0.0, "contact_atoms": 60, "contact_atoms_over_3.6_angstrom_from_the_semiconductors": 47, "structure_from_the_learned_potential": {"lattice_angstrom": [[4.013, 4.013, 0.0], [-12.04, 8.027, 0.0], [5.583, -0.6, 41.76]], "species": ["Ta", "Ta", "Ta", "Ta", "Ta", "Ta", "Sn", "Sn", "Sn", "Sn", "Sn", "Sn", "Sn", "Sn", "Sn", "Ge", "Ge", "Ge", "Ge", "Ge", "Ge", "Ge", "Ge", "Ge", "Ge", "Ge", "Ge", "Ge", "Ge", "Ge", "Ge", "Ge", "Ge", "Ge", "Ge", "Ge", "Ge", "Ge", "Ge", "Ge", "Ge", "Ge", "Ge", "Ge", "Ge", "Ge", "Ge", "Ge", "Ge", "Ge", "Ge", "Ge", "Ge", "Ge", "Ge", "Ge", "Ge", "Ge", "Ge", "Ge", "Ge", "Ge", "Ge", "Ge", "Ge", "Ge", "Ge", "Ge", "Ge", "Ge", "Ge", "Ge", "Ge", "Ge", "Ge", "Ge", "Ge", "Ge", "Ge", "Ge", "Ge", "Ge", "Ge", "Ge", "Ge", "Ge", "Ge", "Ge", "Ge", "Ge", "Ge", "Ge", "Ge", "Ge", "Ge", "Ge", "Ge", "Ge", "Ge", "Ge", "Sn", "Sn", "Sn", "Sn", "Sn", "Sn", "Sn", "Sn", "Sn", "Ta", "Ta", "Ta", "Ta", "Ta", "Ta", "Sn", "Sn", "Sn", "Sn", "Sn", "Sn", "Sn", "Sn", "Sn", "Sn", "Sn", "Sn", "Ta", "Ta", "Ta", "Ta", "Ta", "Ta", "Sn", "Sn", "Sn", "Sn", "Sn", "Sn", "Sn", "Sn", "Sn", "Sn", "Sn", "Sn"], "cartesian_positions_angstrom": [[-0.887, 1.945, -14.71], [-2.241, 7.277, -14.689], [-7.556, 8.697, -14.58], [-10.238, 9.336, -14.606], [-3.591, 2.574, -14.638], [-4.885, 7.999, -14.575], [1.13, 3.946, -14.1], [-4.252, 5.269, -14.075], [-9.542, 6.69, -13.978], [-1.291, 5.745, -12.371], [-3.236, 8.214, -12.189], [-2.077, 2.945, -12.235], [-8.638, 10.138, -12.203], [0.239, 0.91, -12.179], [-6.296, 8.025, -11.994], [1.781, 1.859, -10.104], [-6.885, 6.039, -10.045], [-5.44, 9.923, -9.996], [-2.69, 2.12, -9.77], [-1.212, 6.109, -9.738], [1.911, 3.952, -8.676], [-10.004, 7.941, -8.631], [-5.99, 4.139, -8.577], [-6.002, 7.996, -8.507], [-1.974, 4.093, -8.458], [3.986, 3.969, -7.24], [-8.038, 8.067, -7.114], [-3.981, 7.966, -7.106], [-4.015, 4.155, -7.076], [0.032, 3.955, -7.064], [-0.001, 1.933, -5.697], [-8.026, 6.018, -5.715], [-8.039, 10.06, -5.694], [0.004, 6.051, -5.716], [-4.004, 6.063, -5.606], [-6.02, 10.033, -4.257], [-2.007, 6.02, -4.257], [-6.02, 6.02, -4.257], [2.007, 2.007, -4.257], [-2.007, 2.007, -4.257], [-10.033, 8.027, -2.838], [-2.007, 8.027, -2.838], [-6.02, 8.027, -2.838], [2.007, 4.013, -2.838], [-2.007, 4.013, -2.838], [-4.013, 8.027, -1.419], [0.0, 4.013, -1.419], [-4.013, 4.013, -1.419], [-8.027, 8.027, -1.419], [4.013, 4.013, -1.419], [-8.027, 6.02, 0.0], [0.0, 6.02, 0.0], [-4.013, 6.02, 0.0], [-8.027, 10.033, 0.0], [0.0, 2.007, 0.0], [-2.007, 6.02, 1.419], [2.007, 2.007, 1.419], [-2.007, 2.007, 1.419], [-6.02, 6.02, 1.419], [-6.02, 10.033, 1.419], [-2.007, 8.027, 2.838], [2.007, 4.013, 2.838], [-2.007, 4.013, 2.838], [-6.02, 8.027, 2.838], [-10.033, 8.027, 2.838], [0.0, 4.013, 4.257], [-8.027, 8.027, 4.257], [4.013, 4.013, 4.257], [-4.013, 4.013, 4.257], [-4.013, 8.027, 4.257], [0.014, 6.014, 5.689], [-8.042, 10.024, 5.684], [0.01, 2.015, 5.684], [-4.019, 6.02, 5.668], [-8.05, 6.025, 5.69], [-2.015, 5.978, 7.085], [-6.025, 6.056, 7.088], [-1.982, 2.012, 7.121], [-6.054, 10.019, 7.126], [-10.036, 10.028, 7.13], [-2.017, 8.023, 8.425], [2.073, 4.02, 8.547], [-10.11, 8.01, 8.551], [-2.006, 4.005, 8.577], [-6.04, 8.025, 8.587], [-4.11, 3.978, 9.917], [-3.936, 8.045, 9.924], [0.08, 4.047, 9.94], [-8.127, 7.976, 9.958], [-8.033, 12.035, 10.106], [-4.02, 6.008, 11.291], [0.004, 6.018, 11.42], [-8.057, 5.996, 11.44], [0.069, 2.118, 11.455], [-8.127, 9.918, 11.462], [-5.99, 6.693, 12.653], [-2.052, 5.327, 12.66], [-1.962, 2.649, 12.787], [-6.114, 9.381, 12.815], [1.99, 2.03, 13.071], [-10.512, 7.621, 14.532], [2.485, 4.48, 14.544], [-2.394, 6.621, 14.968], [-5.598, 5.423, 14.967], [-7.506, 8.179, 15.086], [-0.498, 3.838, 15.123], [-10.015, 10.057, 16.631], [-4.632, 8.723, 16.702], [-3.367, 3.351, 16.719], [0.012, 0.025, 17.192], [-3.999, 6.035, 17.31], [-9.331, 7.395, 17.245], [1.332, 4.686, 17.269], [-6.667, 6.719, 17.383], [-1.332, 5.356, 17.401], [-6.01, 4.033, 18.346], [-0.655, 2.646, 18.272], [-7.344, 9.435, 18.246], [-2.877, 4.921, 19.818], [2.483, 3.596, 19.72], [-8.214, 6.273, 19.782], [-5.124, 7.153, 19.809], [0.211, 5.804, 19.808], [-10.485, 8.478, 19.712], [-5.999, 4.028, 21.371], [-0.664, 2.698, 21.331], [-7.338, 9.378, 21.313], [-3.331, 3.363, 22.194], [2.016, 2.023, 22.111], [-4.664, 8.716, 22.172], [-3.994, 6.04, 22.308], [1.352, 4.698, 22.257], [-9.353, 7.377, 22.236], [-6.675, 6.715, 23.117], [-1.317, 5.368, 23.148], [-12.026, 8.036, 23.065], [-4.452, 4.474, 24.7], [0.875, 3.114, 24.622], [-5.796, 9.815, 24.626], [-2.209, 2.255, 24.656], [-8.896, 8.94, 24.613], [-3.517, 7.621, 24.689], [-6.64, 6.716, 26.145], [-1.323, 5.405, 26.248], [-12.048, 8.01, 26.076]]}, "structure_relaxed_in_r2scan": {"lattice_angstrom": [[4.013, 4.013, 0.0], [-12.04, 8.027, 0.0], [5.575, -0.605, 41.714]], "species": ["Ta", "Ta", "Ta", "Ta", "Ta", "Ta", "Sn", "Sn", "Sn", "Sn", "Sn", "Sn", "Sn", "Sn", "Sn", "Ge", "Ge", "Ge", "Ge", "Ge", "Ge", "Ge", "Ge", "Ge", "Ge", "Ge", "Ge", "Ge", "Ge", "Ge", "Ge", "Ge", "Ge", "Ge", "Ge", "Ge", "Ge", "Ge", "Ge", "Ge", "Ge", "Ge", "Ge", "Ge", "Ge", "Ge", "Ge", "Ge", "Ge", "Ge", "Ge", "Ge", "Ge", "Ge", "Ge", "Ge", "Ge", "Ge", "Ge", "Ge", "Ge", "Ge", "Ge", "Ge", "Ge", "Ge", "Ge", "Ge", "Ge", "Ge", "Ge", "Ge", "Ge", "Ge", "Ge", "Ge", "Ge", "Ge", "Ge", "Ge", "Ge", "Ge", "Ge", "Ge", "Ge", "Ge", "Ge", "Ge", "Ge", "Ge", "Ge", "Ge", "Ge", "Ge", "Ge", "Ge", "Ge", "Ge", "Ge", "Ge", "Sn", "Sn", "Sn", "Sn", "Sn", "Sn", "Sn", "Sn", "Sn", "Ta", "Ta", "Ta", "Ta", "Ta", "Ta", "Sn", "Sn", "Sn", "Sn", "Sn", "Sn", "Sn", "Sn", "Sn", "Sn", "Sn", "Sn", "Ta", "Ta", "Ta", "Ta", "Ta", "Ta", "Sn", "Sn", "Sn", "Sn", "Sn", "Sn", "Sn", "Sn", "Sn", "Sn", "Sn", "Sn"], "cartesian_positions_angstrom": [[-0.873, 1.95, -14.686], [-2.235, 7.287, -14.672], [-7.54, 8.697, -14.571], [-10.214, 9.349, -14.549], [-3.583, 2.558, -14.605], [-4.877, 8.002, -14.571], [1.15, 3.949, -13.975], [-4.233, 5.274, -13.97], [-9.532, 6.679, -13.85], [-1.282, 5.775, -12.337], [-3.26, 8.224, -12.154], [-2.035, 2.993, -12.224], [-8.61, 10.17, -12.186], [0.234, 0.897, -12.137], [-6.283, 7.968, -11.969], [1.821, 1.84, -10.083], [-6.884, 6.045, -9.967], [-5.435, 9.892, -9.965], [-2.689, 2.12, -9.763], [-1.21, 6.108, -9.713], [1.909, 3.952, -8.664], [-10.017, 7.92, -8.605], [-5.994, 4.122, -8.544], [-6.024, 7.995, -8.474], [-1.981, 4.09, -8.459], [3.979, 3.961, -7.227], [-8.052, 8.056, -7.092], [-3.992, 7.956, -7.094], [-4.011, 4.147, -7.067], [0.019, 3.962, -7.068], [-0.002, 1.938, -5.7], [-8.031, 6.011, -5.711], [-8.046, 10.056, -5.683], [0.004, 6.045, -5.716], [-4.004, 6.051, -5.599], [-6.02, 10.033, -4.257], [-2.007, 6.02, -4.257], [-6.02, 6.02, -4.257], [2.007, 2.007, -4.257], [-2.007, 2.007, -4.257], [-10.033, 8.027, -2.838], [-2.007, 8.027, -2.838], [-6.02, 8.027, -2.838], [2.007, 4.013, -2.838], [-2.007, 4.013, -2.838], [-4.013, 8.027, -1.419], [0.0, 4.013, -1.419], [-4.013, 4.013, -1.419], [-8.027, 8.027, -1.419], [4.013, 4.013, -1.419], [-8.027, 6.02, 0.0], [0.0, 6.02, 0.0], [-4.013, 6.02, 0.0], [-8.027, 10.033, 0.0], [0.0, 2.007, 0.0], [-2.007, 6.02, 1.419], [2.007, 2.007, 1.419], [-2.007, 2.007, 1.419], [-6.02, 6.02, 1.419], [-6.02, 10.033, 1.419], [-2.007, 8.027, 2.838], [2.007, 4.013, 2.838], [-2.007, 4.013, 2.838], [-6.02, 8.027, 2.838], [-10.033, 8.027, 2.838], [0.0, 4.013, 4.257], [-8.027, 8.027, 4.257], [4.013, 4.013, 4.257], [-4.013, 4.013, 4.257], [-4.013, 8.027, 4.257], [0.01, 6.014, 5.69], [-8.038, 10.021, 5.682], [0.007, 2.018, 5.682], [-4.018, 6.02, 5.67], [-8.044, 6.026, 5.691], [-2.015, 5.979, 7.092], [-6.021, 6.06, 7.093], [-1.985, 2.014, 7.117], [-6.049, 10.02, 7.122], [-10.036, 10.03, 7.12], [-2.014, 8.026, 8.422], [2.074, 4.023, 8.533], [-10.108, 8.012, 8.536], [-2.006, 4.004, 8.58], [-6.034, 8.03, 8.59], [-4.11, 3.978, 9.92], [-3.929, 8.055, 9.929], [0.086, 4.031, 9.922], [-8.128, 8.002, 9.936], [-8.032, 12.038, 10.088], [-4.015, 6.012, 11.29], [-0.008, 6.004, 11.404], [-8.034, 6.026, 11.424], [0.079, 2.109, 11.436], [-8.129, 9.932, 11.443], [-5.979, 6.734, 12.648], [-2.052, 5.302, 12.651], [-1.977, 2.658, 12.729], [-6.082, 9.375, 12.749], [1.994, 2.029, 13.066], [-10.526, 7.588, 14.485], [2.51, 4.507, 14.49], [-2.398, 6.628, 14.951], [-5.602, 5.428, 14.953], [-7.54, 8.311, 15.118], [-0.459, 3.696, 15.153], [-10.01, 10.054, 16.567], [-4.624, 8.717, 16.603], [-3.38, 3.361, 16.607], [0.015, 0.028, 17.182], [-3.998, 6.038, 17.282], [-9.332, 7.387, 17.245], [1.333, 4.695, 17.247], [-6.67, 6.723, 17.403], [-1.326, 5.353, 17.408], [-6.007, 4.033, 18.314], [-0.651, 2.65, 18.288], [-7.346, 9.435, 18.28], [-2.861, 4.914, 19.805], [2.5, 3.584, 19.694], [-8.199, 6.259, 19.783], [-5.129, 7.164, 19.804], [0.205, 5.818, 19.788], [-10.506, 8.488, 19.696], [-5.998, 4.031, 21.352], [-0.667, 2.69, 21.277], [-7.333, 9.391, 21.268], [-3.325, 3.365, 22.165], [2.015, 2.023, 22.083], [-4.663, 8.714, 22.163], [-3.991, 6.042, 22.314], [1.344, 4.695, 22.243], [-9.345, 7.377, 22.245], [-6.676, 6.726, 23.128], [-1.311, 5.36, 23.162], [-12.029, 8.033, 23.06], [-4.473, 4.491, 24.69], [0.869, 3.13, 24.607], [-5.832, 9.823, 24.623], [-2.196, 2.244, 24.636], [-8.876, 8.928, 24.602], [-3.491, 7.597, 24.685], [-6.628, 6.724, 26.142], [-1.33, 5.4, 26.174], [-12.062, 7.997, 26.077]]}}, {"contact_face": "(011)", "contact_strains_percent": [5.0, 0.0], "area_angstrom2": 64.4, "formula": "Ge72Sn24Ta10", "electron_barrier_eV": 0.69, "hole_barrier_eV": -0.04, "interface_energy_J_per_m2": 0.83, "k_mesh": [6, 2, 1], "largest_force_eV_per_angstrom": 0.096, "relaxation_settled": true, "thickest_mixed_layer_angstrom": 0.0, "contact_atoms": 34, "contact_atoms_over_3.6_angstrom_from_the_semiconductors": 24, "structure_from_the_learned_potential": {"lattice_angstrom": [[4.013, 4.013, 0.0], [-8.027, 8.027, 0.0], [0.371, -2.276, 38.741]], "species": ["Sn", "Sn", "Ta", "Ta", "Sn", "Sn", "Sn", "Sn", "Ta", "Sn", "Sn", "Ge", "Ge", "Ge", "Ge", "Ge", "Ge", "Ge", "Ge", "Ge", "Ge", "Ge", "Ge", "Ge", "Ge", "Ge", "Ge", "Ge", "Ge", "Ge", "Ge", "Ge", "Ge", "Ge", "Ge", "Ge", "Ge", "Ge", "Ge", "Ge", "Ge", "Ge", "Ge", "Ge", "Ge", "Ge", "Ge", "Ge", "Ge", "Ge", "Ge", "Ge", "Ge", "Ge", "Ge", "Ge", "Ge", "Ge", "Ge", "Ge", "Ge", "Ge", "Ge", "Ge", "Ge", "Ge", "Ge", "Ge", "Ge", "Ge", "Ge", "Ge", "Ge", "Ge", "Ge", "Ge", "Ge", "Ge", "Ge", "Ge", "Ge", "Ge", "Ge", "Sn", "Sn", "Ta", "Sn", "Sn", "Sn", "Sn", "Ta", "Ta", "Sn", "Sn", "Sn", "Sn", "Ta", "Ta", "Sn", "Sn", "Sn", "Sn", "Ta", "Ta", "Sn", "Sn"], "cartesian_positions_angstrom": [[-3.495, 4.085, -17.016], [-3.808, 10.8, -17.252], [-6.445, 9.486, -16.884], [-1.632, 6.314, -16.728], [0.735, 4.394, -16.662], [-4.349, 7.322, -16.443], [-0.876, 1.734, -15.39], [-2.043, 8.689, -14.717], [-6.575, 7.771, -14.73], [-1.746, 4.488, -14.441], [2.508, 2.685, -14.422], [-4.368, 8.055, -13.053], [-3.996, 4.088, -12.976], [0.398, 3.931, -12.86], [-7.709, 8.021, -12.491], [-4.019, 6.077, -11.519], [0.102, 6.051, -11.532], [-4.082, 9.91, -11.325], [-0.02, 2.082, -11.265], [-1.972, 6.04, -10.102], [-1.984, 9.989, -10.002], [1.969, 6.078, -9.92], [1.989, 2.002, -9.857], [-1.974, 7.995, -8.576], [-2.005, 4.091, -8.558], [-6.031, 7.974, -8.523], [2.01, 4.05, -8.501], [-3.994, 8.007, -7.136], [0.007, 8.042, -7.12], [-0.008, 4.038, -7.105], [4.018, 4.011, -7.083], [0.0, 2.02, -5.681], [0.004, 6.039, -5.681], [-4.013, 6.023, -5.683], [-4.014, 10.013, -5.687], [-2.007, 10.033, -4.257], [2.007, 2.007, -4.257], [2.007, 6.02, -4.257], [-2.007, 6.02, -4.257], [-6.02, 8.027, -2.838], [2.007, 4.013, -2.838], [-2.007, 4.013, -2.838], [-2.007, 8.027, -2.838], [0.0, 8.027, -1.419], [-4.013, 8.027, -1.419], [4.013, 4.013, -1.419], [0.0, 4.013, -1.419], [-4.013, 6.02, 0.0], [-4.013, 10.033, 0.0], [0.0, 2.007, 0.0], [0.0, 6.02, 0.0], [2.007, 6.02, 1.419], [-2.007, 6.02, 1.419], [-2.007, 10.033, 1.419], [2.007, 2.007, 1.419], [-2.007, 4.013, 2.838], [-2.007, 8.027, 2.838], [-6.02, 8.027, 2.838], [2.007, 4.013, 2.838], [4.013, 4.013, 4.257], [0.0, 4.013, 4.257], [0.0, 8.027, 4.257], [-4.013, 8.027, 4.257], [-0.002, 2.008, 5.669], [-0.018, 6.032, 5.7], [-4.02, 6.014, 5.69], [-4.003, 10.024, 5.682], [-6.018, 10.001, 7.082], [-2.0, 2.061, 7.097], [-2.004, 9.961, 7.132], [-2.036, 6.057, 7.143], [2.026, 4.023, 8.434], [-5.979, 7.97, 8.497], [-2.032, 4.065, 8.571], [-2.034, 8.008, 8.673], [-3.991, 11.968, 9.841], [0.065, 4.144, 9.896], [-4.11, 7.995, 10.107], [0.008, 7.976, 10.096], [-0.331, 2.019, 11.059], [-4.411, 10.117, 11.43], [-4.025, 5.946, 11.56], [0.354, 5.993, 11.627], [1.506, 3.345, 12.997], [-2.271, 9.568, 13.018], [-1.453, 2.265, 13.303], [-1.968, 5.359, 13.297], [-7.151, 8.301, 13.964], [0.34, 6.733, 15.015], [-4.755, 9.653, 15.234], [-2.39, 7.734, 15.302], [2.431, 4.566, 15.456], [-0.201, 3.248, 15.83], [-4.557, 5.976, 15.606], [-2.062, 5.199, 17.204], [-7.404, 8.51, 17.25], [-0.728, 7.829, 17.537], [2.201, 2.877, 17.69], [-3.55, 8.624, 17.893], [1.365, 5.681, 18.014], [-0.093, 3.135, 19.419], [-5.005, 6.088, 19.301], [-2.918, 3.944, 19.766], [-5.841, 8.902, 19.625], [3.771, 3.266, 20.061], [-1.588, 6.576, 20.098]]}, "structure_relaxed_in_r2scan": {"lattice_angstrom": [[4.013, 4.013, 0.0], [-8.027, 8.027, 0.0], [0.33, -2.239, 38.659]], "species": ["Sn", "Sn", "Ta", "Ta", "Sn", "Sn", "Sn", "Sn", "Ta", "Sn", "Sn", "Ge", "Ge", "Ge", "Ge", "Ge", "Ge", "Ge", "Ge", "Ge", "Ge", "Ge", "Ge", "Ge", "Ge", "Ge", "Ge", "Ge", "Ge", "Ge", "Ge", "Ge", "Ge", "Ge", "Ge", "Ge", "Ge", "Ge", "Ge", "Ge", "Ge", "Ge", "Ge", "Ge", "Ge", "Ge", "Ge", "Ge", "Ge", "Ge", "Ge", "Ge", "Ge", "Ge", "Ge", "Ge", "Ge", "Ge", "Ge", "Ge", "Ge", "Ge", "Ge", "Ge", "Ge", "Ge", "Ge", "Ge", "Ge", "Ge", "Ge", "Ge", "Ge", "Ge", "Ge", "Ge", "Ge", "Ge", "Ge", "Ge", "Ge", "Ge", "Ge", "Sn", "Sn", "Ta", "Sn", "Sn", "Sn", "Sn", "Ta", "Ta", "Sn", "Sn", "Sn", "Sn", "Ta", "Ta", "Sn", "Sn", "Sn", "Sn", "Ta", "Ta", "Sn", "Sn"], "cartesian_positions_angstrom": [[-3.443, 4.043, -17.038], [-3.802, 10.782, -17.25], [-6.435, 9.48, -16.827], [-1.563, 6.343, -16.7], [0.769, 4.355, -16.649], [-4.321, 7.296, -16.371], [-0.883, 1.747, -15.402], [-2.019, 8.698, -14.707], [-6.603, 7.714, -14.729], [-1.772, 4.475, -14.442], [2.436, 2.833, -14.423], [-4.417, 8.058, -13.029], [-4.005, 4.066, -12.954], [0.356, 3.943, -12.825], [-7.719, 8.019, -12.477], [-4.032, 6.061, -11.497], [0.087, 6.05, -11.491], [-4.063, 9.903, -11.311], [-0.029, 2.085, -11.256], [-1.988, 6.035, -10.078], [-1.98, 9.988, -9.971], [1.965, 6.072, -9.9], [1.995, 1.999, -9.858], [-1.968, 7.987, -8.556], [-2.014, 4.083, -8.542], [-6.036, 7.979, -8.515], [2.001, 4.045, -8.496], [-3.997, 8.008, -7.132], [0.008, 8.041, -7.104], [-0.014, 4.035, -7.1], [4.012, 4.008, -7.081], [-0.002, 2.017, -5.681], [0.004, 6.035, -5.677], [-4.014, 6.024, -5.678], [-4.016, 10.014, -5.686], [-2.007, 10.033, -4.257], [2.007, 2.007, -4.257], [2.007, 6.02, -4.257], [-2.007, 6.02, -4.257], [-6.02, 8.027, -2.838], [2.007, 4.013, -2.838], [-2.007, 4.013, -2.838], [-2.007, 8.027, -2.838], [0.0, 8.027, -1.419], [-4.013, 8.027, -1.419], [4.013, 4.013, -1.419], [0.0, 4.013, -1.419], [-4.013, 6.02, 0.0], [-4.013, 10.033, 0.0], [0.0, 2.007, 0.0], [0.0, 6.02, 0.0], [2.007, 6.02, 1.419], [-2.007, 6.02, 1.419], [-2.007, 10.033, 1.419], [2.007, 2.007, 1.419], [-2.007, 4.013, 2.838], [-2.007, 8.027, 2.838], [-6.02, 8.027, 2.838], [2.007, 4.013, 2.838], [4.013, 4.013, 4.257], [0.0, 4.013, 4.257], [0.0, 8.027, 4.257], [-4.013, 8.027, 4.257], [0.001, 2.01, 5.669], [-0.015, 6.031, 5.7], [-4.02, 6.014, 5.68], [-3.997, 10.023, 5.68], [-6.011, 10.004, 7.078], [-1.996, 2.054, 7.095], [-1.996, 9.968, 7.121], [-2.041, 6.061, 7.13], [2.02, 4.023, 8.442], [-5.975, 7.977, 8.483], [-2.033, 4.061, 8.548], [-2.022, 8.012, 8.654], [-3.981, 11.966, 9.84], [0.049, 4.147, 9.891], [-4.096, 7.998, 10.071], [0.021, 7.989, 10.076], [-0.31, 2.021, 11.06], [-4.361, 10.104, 11.406], [-4.014, 5.968, 11.536], [0.409, 5.991, 11.609], [1.584, 3.179, 13.008], [-2.234, 9.573, 13.029], [-1.419, 2.319, 13.316], [-1.989, 5.348, 13.295], [-7.135, 8.284, 13.991], [0.316, 6.743, 14.96], [-4.773, 9.686, 15.239], [-2.442, 7.698, 15.29], [2.43, 4.562, 15.413], [-0.202, 3.26, 15.837], [-4.569, 5.978, 15.628], [-2.044, 5.166, 17.171], [-7.369, 8.487, 17.17], [-0.759, 7.836, 17.493], [2.152, 2.929, 17.699], [-3.534, 8.621, 17.881], [1.327, 5.693, 18.011], [-0.136, 3.171, 19.373], [-4.999, 6.103, 19.243], [-2.912, 3.96, 19.76], [-5.824, 8.873, 19.548], [3.698, 3.31, 20.078], [-1.627, 6.631, 20.084]]}}], "notes_on_the_results": {"notes": ["at hole barriers under 0.02 eV the Fermi level is inside r²SCAN's own valence band, whose holes may hold the barrier up"]}, "run_times": ["structure search with the learned potential PET-MAD, 3 runs (106 to 145 atoms): 496 to 948 s each on 16 vCPUs (AMD EPYC, Intel Xeon).", "r²SCAN relaxation in our DFT code, 3 runs (106 to 145 atoms): 84 to 304 s each on 16 vCPUs (AMD EPYC).", "r²SCAN single point in our DFT code (127 atoms): 681 s on 16 vCPUs (AMD EPYC).", "r²SCAN single point in our DFT code (145 atoms): 175 s on 60 vCPUs (AMD EPYC).", "r²SCAN single point in our DFT code (106 atoms): 107 s on 16 vCPUs (AMD EPYC)."]}